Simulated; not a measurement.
{"formula": "Co2B", "space_group": "I4/mcm", "property": "dilute substitutional solute", "of": {"solute": "Au"}, "method": {"name": "r²SCAN supercell, relaxed in a fixed cell and corrected for its strain", "program": "dft", "known_error": "In pure non-magnetic metals, plain r²SCAN missed 22 measured heats of solution by 0.13 eV on average and up to 0.5, 32 changes of volume by 0.6 Å³ and up to 3.8, with transition metals' the worst, and 18 bindings with a vacancy by 0.07 eV and up to 0.2, and all three heats at saturation were 0.3 to 0.7 eV too high; no compound was checked; no magnet was checked in this functional."}, "notes": ["One atom of Au took the place of one of Co or B in a ferromagnetic supercell of 96 atoms that repeats every 9.8 Å, and the atoms were relaxed in the fixed cell. Each of two unlike sites was calculated.", "No site between the atoms was calculated. Each relaxation kept its starting symmetry, so a lower form with less would have been missed. Zero-point motion and the entropy of vibrations are left out.", "The remaining notes are on the crystal's structure and ground state.", "r²SCAN puts the magnetic metals Cr, Fe and Co too low in energy beside many of their compounds, so one that has been made can seem unstable, most of all where that element is among its competing phases.", "r²SCAN can give a metal moments that are too large, or that the real one lacks, and can choose the wrong order."], "caution": "Some of these results are doubtful; see the notes after them.", "structure": {"cell": {"a": 4.92, "c": 4.26}, "sites": [["Co", "8h", 0.1689, 0.6689, 0], ["B", "4a", 0, 0, 0.25]], "relaxed_in": "r²SCAN", "starting_structure": "a measured one from the Crystallography Open Database"}, "values": {"replaces": "Co", "heat_of_solution_from_its_element_eV": 2.39, "chemical_potential_of_the_replaced_atom_for_that_heat_from_its_element_eV": 0.0, "heat_of_solution_at_saturation_eV": 2.39, "change_of_volume_Å3_per_solute_atom": 7.8}, "ground_state": {"method": "r²SCAN", "program": "dft", "energy_above_hull_meV_per_atom": 9, "magnetic_order": "ferromagnetic"}, "notes_on_the_results": {"notes": ["Its heat of solution on Co is 2.39 eV, counted from fcc Au (space group Fm-3m). That is for the growth of the host that favours the solute most, with a chemical potential, counted from the element at 0 K, of 0.00 eV for Co, in equilibrium with solid CoB from the Materials Project. It would be 5.15 eV on B, in the growth that favours each. None of the compounds of Au that were calculated would form first in that growth, so the heat at saturation is the same. The higher that is, the less dissolves.", "Relaxing moves the nearest atoms: 4 B by 0.15 Å outwards on average; 3 Co by 0.11 Å outwards on average. By the cell's stress and the host's bulk modulus, each atom of Au would swell the crystal by 7.8 Å³, or 91% of a mean atom's volume. For the fixed cell's strain, 0.04 eV has been taken off its energy there. For so large a misfit, larger cells changed the heats by up to 0.2 eV in our tests. The Au has next to no moment. It changes the crystal's net moment by −2.00 μB."]}, "run_times": {"this_property": ["Choice of a supercell: 2 s on 16 vCPUs (Intel Xeon).", "r²SCAN single point, 4 runs (spin-polarised): from 36 s (6 atoms, 3,200 k-points) to 9.2 min (96 atoms, 200 k-points) on 16 vCPUs (AMD EPYC), summing to 12 min.", "r²SCAN single point (96 atoms, 200 k-points, spin-polarised): 8.7 min on 32 vCPUs (AMD EPYC).", "r²SCAN relaxation in a fixed cell, 4 runs (96 atoms, 16 k-points, spin-polarised): from 1.7 min (4 steps) to 3.1 min (6 steps) on 16 vCPUs (AMD EPYC), summing to 9.2 min.", "Together these used 10 vCPU-hours.", "Its runs, timed or not, include those on the perfect crystal, but not any shared ones behind its elements' energies and its competing phases."]}}